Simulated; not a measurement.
{"formula": "Ca2CoIr3Ga4", "space_group": "P-4m2", "property": "Mössbauer parameters", "of": {"nucleus": "193Ir"}, "method": {"name": "r²SCAN", "program": "dft", "known_error": "These runs use the DFT code's usual PAW data, as the ground state did."}, "notes": ["The hyperfine field rests on the calculated magnetic order, leaves out its orbital and dipolar parts, which can be as large, and isn't given as a value. It has hardly been tested at this nucleus, and may be several times off.", "Spin–orbit coupling is left out, which can move the gradients at and beside Ir. In our tests it moved some heavy elements' by next to nothing, and Bi's in Bi₂Se₃ by over half.", "The gradients are those of the magnetic state, whose order, uneven filling of the orbitals or slight distortion can give a site a gradient or an asymmetry that the structure's symmetry forbids.", "A range runs over a site's atoms, which the magnetic state makes differ.", "The remaining notes are on the crystal's structure and ground state.", "r²SCAN puts the magnetic metals Cr, Fe and Co too low in energy beside many of their compounds, so one that has been made can seem unstable, most of all where that element is among its competing phases.", "r²SCAN can give a metal moments that are too large, or that the real one lacks, and can choose the wrong order."], "structure": {"cell": {"a": 4.217, "c": 10.097}, "sites": [["Ca", "2g", 0, 0.5, 0.2439], ["Co", "1a", 0, 0, 0], ["Ir", "1b", 0.5, 0.5, 0], ["Ir", "2g", 0, 0.5, 0.6333], ["Ga", "1c", 0.5, 0.5, 0.5], ["Ga", "1d", 0, 0, 0.5], ["Ga", "2g", 0, 0.5, 0.8773]], "relaxed_in": "r²SCAN", "starting_structure": "a calculated one from the Alexandria database"}, "values": {"sites": {"Ir1": {"isomer_shift_mm_per_s": 0.4, "quadrupole_splitting_mm_per_s": 2.77, "Vzz_1e21_V_per_m2": 17.9, "asymmetry": 0.12, "Vzz_axis": "along c", "contact_hyperfine_field_T": null}, "Ir2": {"isomer_shift_mm_per_s": 1.13, "quadrupole_splitting_mm_per_s": -1.23, "Vzz_1e21_V_per_m2": -7.97, "asymmetry": {"from": 0.04, "to": 0.13}, "Vzz_axis": "along c (towards a neighbouring Ga)", "contact_hyperfine_field_T": null}}, "mean_isomer_shift_mm_per_s": 0.89}, "ground_state": {"method": "r²SCAN", "program": "dft", "energy_above_hull_meV_per_atom": 65, "magnetic_order": "antiferromagnetic"}, "notes_on_the_results": {"notes": ["The parameters are for atoms at rest. Velocities are for the γ ray of 73 keV. The splitting has the sign of eQVzz, for the ground level's tabulated quadrupole moment Q of +751 mb (Stone, IAEA, INDC(NDS)-0833, 2021). A site's number counts its element's sites in the structure's order.", "At Ir1 the calculation gives a contact hyperfine field of zero.", "At Ir2 the calculation gives a contact hyperfine field of size 0.0 to 9.9 T.", "By Löwdin's projections in the DFT code, Ir1's d orbitals hold 8.19 electrons, and dxy + dx²−y² − (dxz + dyz)/2 − dz² is −0.16, with z along the axis of Vzz; Ir2's d orbitals hold 8.25 electrons, and dxy + dx²−y² − (dxz + dyz)/2 − dz² is +0.06, with z along the axis of Vzz. These counts move charge from anions to cations, so they compare only between sites with like neighbours, and to about 0.03 electron. A positive imbalance makes Vzz more positive, but uneven p orbitals, which aren't counted, often outweigh it.", "The isomer shift is against Ir metal, from the density at the nucleus by a straight line that is fitted to the measured shifts of 7 sites. So few sites make the known error itself unsure, and five of them are complex ions, which we calculated in salts of our own choice."]}, "run_times": {"this_property": ["r²SCAN single point with electric field gradients (20 atoms, 540 k-points, spin-polarised): 6.3 min on 16 vCPUs (Intel Xeon).", "r²SCAN single point with electric field gradients on a coarser k-mesh as a check (20 atoms, 270 k-points, spin-polarised): 4.0 min on 16 vCPUs (Intel Xeon).", "r²SCAN single point (20 atoms, 270 k-points, spin-polarised): 2.0 min on 16 vCPUs (AMD EPYC).", "Together these used 3.3 vCPU-hours."]}}